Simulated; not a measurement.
{"formula": "CoPd3O6", "space_group": "Cmmm", "property": "altermagnetism and spin splitting", "method": {"name": "r²SCAN+U (U = 2.3 eV on Co)", "program": "dft", "known_error": "Its classing of a given order agreed with a second analysis for all 137 antiferromagnets in our tests, so it is as sure as the calculated order and structure."}, "notes": ["The remaining notes are on the crystal's structure and ground state.", "In our tests on oxides, the gap in r²SCAN with a U missed measured ones by 0.5 eV on average, and was about as often too wide as too narrow.", "r²SCAN+U can choose the wrong magnetic order, or give one to a crystal that really has none."], "structure": {"cell": {"a": 7.064, "b": 9.897, "c": 3.129}, "sites": [["Co", "2a", 0, 0, 0], ["Pd", "2b", 0.5, 0, 0], ["Pd", "4f", 0.25, 0.25, 0.5], ["O", "4j", 0, 0.1492, 0.5], ["O", "8p", 0.211, 0.3733, 0]], "relaxed_in": "r²SCAN+U (U = 2.3 eV on Co)", "starting_structure": "a calculated one from the Open Quantum Materials Database"}, "values": {"is_altermagnet": false, "largest_spin_moment_within_a_sphere_μB": 2.64}, "ground_state": {"method": "r²SCAN+U", "program": "dft", "energy_above_hull_meV_per_atom": 0, "magnetic_order": "antiferromagnetic"}, "notes_on_the_results": {"notes": ["In the calculated order, spins are opposed in all of the Co–Co pairs at 3.13 Å. The real crystal's pattern can be another.", "It isn't an altermagnet, since a translation takes one spin's atoms to the other's, which makes the two spins' bands the same at every k-point. None of the orders that were searched is one."]}}